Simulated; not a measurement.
{"formula": "LaCoIn4", "space_group": "Pmma", "property": "plasma frequency and Fermi velocity", "method": {"name": "r²SCAN", "program": "The DFT code and BoltzTraP2 26.3.1", "known_error": "In our tests on 28 metals, its plasma frequencies missed the measured ones by 13% in the median and were mostly too high, most of all in the magnets Fe and FeSn, at 1.7 and 2.6 times the measured."}, "notes": ["BoltzTraP2 interpolated the bands from 2358 irreducible k-points. The sums over the Fermi surface are at 300 K, without spin–orbit coupling. The plasma frequency is Drude's, unscreened. All electrons are taken to have one mean free path λ, which isn't calculated. Correlations that make electrons heavier are left out.", "These are the figures of the magnetic order that is given, and can change much with that order.", "The remaining notes are on the crystal's structure and ground state.", "r²SCAN puts the magnetic metals Cr, Fe and Co too low in energy beside many of their compounds, so one that has been made can seem unstable, most of all where that element is among its competing phases."], "caution": "The crystal's structure or ground state is in some doubt; see the notes after the results.", "structure": {"cell": {"a": 8.389, "b": 4.391, "c": 7.423}, "sites": [["La", "2e", 0.25, 0, 0.3925], ["Co", "2e", 0.25, 0, 0.805], ["In", "2a", 0, 0, 0], ["In", "2f", 0.25, 0.5, 0.0574], ["In", "4j", 0.0697, 0.5, 0.6903]], "relaxed_in": "r²SCAN", "starting_structure": "a calculated one from the Alexandria database"}, "values": {"plasma_frequency_eV": 1.73, "rms_fermi_velocity_1e5_m_per_s": 3.01, "resistivity_times_mean_free_path_1e-16_ohm_m2": 59.3, "lowest_plasma_frequency_eV": 1.6, "highest_plasma_frequency_eV": 1.91, "resistivity_times_mean_free_path_along_best_axis_1e-16_ohm_m2": 51.2, "resistivity_times_mean_free_path_along_worst_axis_1e-16_ohm_m2": 69.4}, "ground_state": {"method": "r²SCAN", "program": "dft", "energy_above_hull_meV_per_atom": 75, "magnetic_order": "antiferromagnetic"}, "notes_on_the_results": {"notes": ["The plasma frequency is 1.91 eV along c, 1.66 along a and 1.60 along b, with a root mean square of 1.73. On their own k-mesh, these sums have 0.29 states per eV and atom at the Fermi level.", "The resistivity times λ is 51.2 × 10⁻¹⁶ Ω m² along c, 60.0 along a and 69.4 along b, with a harmonic mean of 59.3.", "The remaining notes are on the crystal's structure and ground state.", "Another structure of this formula, one built by analogy with a form of LaNiIn₄, in space group Cmcm, lies 35 meV per atom below the crystal.", "Only some starts reach its moments, and DFT often gives such a metal moments that the real one lacks, so this one's may not be real."]}, "run_times": {"this_property": ["r²SCAN single point with band energies, 12 runs (12 atoms, 320 k-points, spin-polarised): from 36 s (bands at 150 k-points) to 3.4 min (bands at 786 k-points) on 16 vCPUs, summing to 19 min.", "BoltzTraP2, band interpolation and Boltzmann transport, 5 runs (12 atoms, 16 bands): from 2 s (60 irreducible k-points) to 30 s (2,358 irreducible k-points) on 4 vCPUs (AMD EPYC), summing to 44 s.", "Together these used 5.0 vCPU-hours."]}}